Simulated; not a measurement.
{"formula": "Bi4Te3Se3", "space_group": "Cm", "property": "band gap", "method": {"name": "HSE06, without phonons or spin–orbit coupling, but for the values that name the coupling", "program": "dft", "known_error": "In our tests on 56 compounds of Tl, Pb or Bi, HSE06 without spin–orbit coupling missed the measured gap by 0.5 eV on average, and was usually too wide."}, "notes": ["The change that spin–orbit coupling makes to the gap is from HSE06 made self-consistent with it.", "The gap with the coupling is the one to compare with measurement.", "In our tests on 16 gaps under 4 eV, HSE06 with the coupling was 0.2 eV narrower than measured on average, and it can be 1 eV narrower in an ionic crystal.", "The remaining notes are on the crystal's structure and ground state.", "The ground state's two gaps alone don't show whether spin–orbit coupling has inverted the bands."], "caution": "Some of these results are doubtful; see the notes after them.", "values": {"band_gap_eV": 0.66, "gap_type": "direct", "valence_top_at": "Γ", "conduction_bottom_at": "Γ", "least_direct_gap_eV": 0.66, "band_gap_with_spin_orbit_eV": 0.2, "gap_type_with_spin_orbit": "indirect, but nearly direct", "least_direct_gap_with_spin_orbit_eV": 0.21}, "structure": {"cell": {"a": 20.549, "b": 4.264, "c": 7.378, "beta": 96.98}, "sites": [["Bi", "2a", 0, 0, 0], ["Bi", "2a", 0.1828, 0, 0.3901], ["Bi", "2a", 0.4979, 0, 0.4997], ["Bi", "2a", 0.6821, 0, 0.8997], ["Te", "2a", 0.4124, 0, 0.8071], ["Te", "2a", 0.7687, 0, 0.5904], ["Te", "2a", 0.9117, 0, 0.3011], ["Se", "2a", 0.092, 0, 0.6976], ["Se", "2a", 0.2568, 0, 0.0873], ["Se", "2a", 0.5904, 0, 0.1982]], "relaxed_in": "r²SCAN+rVV10", "starting_structure": "a calculated one from the Alexandria database"}, "ground_state": {"method": "r²SCAN+rVV10", "program": "dft", "energy_above_hull_meV_per_atom": 1, "band_gap_eV": 0.48, "band_gap_with_spin_orbit_eV": 0.18, "magnetic_order": "none"}, "notes_on_the_results": {"notes": ["In so narrow a gap the coupling may have inverted the bands, which this calculation doesn't check."]}, "run_times": {"this_property": ["HSE06 single point with band energies, 3 runs (10 atoms, bands at 5 k-points): from 36 s (15 k-points) to 47 s (64 k-points) on 16 vCPUs (AMD EPYC), summing to 2.0 min.", "HSE06+SOC single point with band energies, 7 runs (10 atoms, 30 k-points): from 2.6 min (bands at 2 k-points) to 6.2 min (bands at 14 k-points) on 32 vCPUs (AMD EPYC), summing to 38 min.", "Together these used 21 vCPU-hours."]}}